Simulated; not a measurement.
{"formula": "Sr2Nb2O7", "space_group": "Cmc2_1", "property": "the electronic and static permittivities, Born charges and optical vibrations at Γ", "method": {"name": "the dielectric response, starting from the crystal as relaxed in r²SCAN+D4", "program": "our DFT code", "run_in": "r²SCAN+D4", "as_run": ["Our DFT code calculated the response to a field by perturbation theory in r²SCAN, and the vibrations at Γ from displacements in r²SCAN+D4, for the relaxed crystal."], "by_quantity": ["birefringence: r²SCAN, of the electrons alone, at long wavelengths; in size", "electronic permittivity: r²SCAN", "refractive index: r²SCAN, of the electrons alone, at long wavelengths"], "in_general": "Perturbation theory gives the electronic permittivity and, except in most magnets, the Born charges. Where it can't take the ground state's functional, another stands in. Harmonic vibrations give the ions' part. Against measurements, r²SCAN's electronic permittivity was typically 5% off (HSE06's 2%), at worst 31% high or 66% low, and the top frequency 3%. Across 120 crystals, r²SCAN's static permittivity was typically 4% off below 20, and 21% above. Our DFT code gives the electrons' response and force constants. A repeat uses VASP. Our own scripts take slopes where runs give only forces or Berry phases, impose symmetry and sum rules, find the modes, and apply Gonze and Lee's formulas."}, "notes": ["Our DFT code calculated the response to a field by perturbation theory in r²SCAN, and the vibrations at Γ from displacements in r²SCAN+D4, for the relaxed crystal."], "values": {"electronic_permittivity": "4.37 (in r²SCAN)", "static_permittivity": 46.0, "refractive_index": "2.09 (in r²SCAN)", "birefringence": "0.128 (in r²SCAN)", "lowest_optical_vibration_at_Γ_in_cm⁻¹": 49, "highest_vibration_at_Γ_without_the_longitudinal_shift_in_cm⁻¹": 863, "highest_vibration_at_Γ_with_the_longitudinal_shift_in_cm⁻¹": 872}, "structure": {"cell": {"a": 3.957, "b": 26.759, "c": 5.721}, "sites": [["Sr", "4a", 0, 0.0515, 0], ["Sr", "4a", 0, 0.2072, 0.433], ["Nb", "4a", 0, 0.338, 0.4672], ["Nb", "4a", 0, 0.4417, 0.9987], ["O", "4a", 0, 0.0487, 0.5253], ["O", "4a", 0, 0.151, 0.0024], ["O", "4a", 0, 0.2851, 0.6792], ["O", "4a", 0, 0.3, 0.204], ["O", "4a", 0, 0.3889, 0.7956], ["O", "4a", 0, 0.4074, 0.3031], ["O", "4a", 0, 0.4921, 0.7493]], "relaxed_in": "r²SCAN+D4", "starting_structure": "a measured one from the Crystallography Open Database"}, "notes_on_the_results": {"notes": ["Electronic permittivity ε∞, with the ions held: 4.62 along a, 4.09 along b and 4.39 along c, with a mean of 4.37. Well below the gap and above the vibrations, the mean gives a refractive index of 2.090, and the birefringence is 0.128.", "Born charges in e, as means over directions, with their range over an element's sites: Sr +2.44 to +2.76, Nb +6.54 to +6.78, O −2.95 to −2.21.", "Static permittivity, with the ions free and the cell held: 70.3 along a, 32.7 along b and 35.0 along c, with a mean of 46.0. Of the 41.6 that the ions add to the mean, 12.2 comes from the vibration at 173 cm⁻¹ (kinetic energy 73% O and 19% Nb), 6.34 from that at 105 cm⁻¹ (50% Sr and 42% Nb) and 4.44 from that at 49 cm⁻¹ (42% Sr, 35% Nb and 23% O). The polar vibrations' mean frequency, weighted by what each adds and taken over inverse squares, is 94 cm⁻¹.", "Optical vibrations at Γ, without the longitudinal shift, run from 49 to 863 cm⁻¹, and number 63. The lowest one's kinetic energy is 42% Sr, 35% Nb and 23% O, and the highest one's 93% O. With the field that a long polar wave brings, the highest frequency in any direction is 872 cm⁻¹, and that vibration's kinetic energy is 86% O and 14% Nb."]}, "run_times": {"this_calculation": ["Our DFT code, r²SCAN+D4 finite-difference Γ-point phonons with their ground state (22 atoms, 40 k-points): 3.4 min on 16 vCPUs (AMD EPYC).", "Our DFT code, r²SCAN DFPT permittivity and Born charges with their ground state (22 atoms, 40 k-points, further k-points of its own for the field's response): 34 s on 16 vCPUs (Intel Xeon).", "Together these used 63 vCPU-minutes."]}}